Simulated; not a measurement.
{"formula": "Ba2Pd2Ge", "space_group": "Fdd2", "property": "orbital make-up of the electronic states", "method": {"name": "r²SCAN, with Löwdin's projections of the states", "program": "our DFT code", "known_error": "In our tests on 61 crystals, our DFT code and VASP agreed within 0.05 eV on a centre and 1 point on a share nine times in ten, but another choice of orbitals often changes a share by 10 to 60% of itself, and typically moves a centre by 0.1 eV, or by 0.3 for an early metal's d and 0.7 for a metal's p."}, "notes": ["Our DFT code projects the states on free atoms' orbitals, made orthogonal by Löwdin's method, and our own script averages over energy, so counts and shares are approximate.", "A shell's centre is the mean energy of the middle 80% of its filled states, over all its element's atoms, and its marks are the means around their 10% and 90% points. Its count includes its share of the bonds, so a formally empty shell has one too.", "Energies are from the Fermi level, and states are counted down to −12 eV, or −17 for Ba 5p, Ge 4s and Ge 4p. A shell may have gaps between its marks, so its centre is a mean and needn't be a level. Weight in a distant band can pull a mark far out, and the centre too.", "Densities of states are of both spins, and are converged to about 5%, except beside narrow peaks and in dips. Those at the Fermi level are averaged over about 0.1 eV, so beside a steep edge they take in its tail.", "The rest of the states lies in shells that aren't named, such as most elements' outer s, or in no orbital, as between the atoms. Most metals' empty p shells aren't projected on, so their neighbours' counts and shares take in part of that weight.", "The empty d shell of Ba is projected on for the shares, and not for the counts.", "The d shell of Ba is wide enough to take in part of the neighbours' states, so its weight at the Fermi level can be too high.", "These states are calculated without spin–orbit coupling, which would split Ba 5p."], "caution": "The crystal's structure or ground state is in some doubt; see the notes after the results.", "structure": {"cell": {"a": 10.745, "b": 15.951, "c": 6.13}, "sites": [["Ba", "16b", 0.0816, 0.2012, 0], ["Pd", "16b", 0.0913, 0.1269, 0.4943], ["Ge", "8a", 0, 0, 0.2768]], "relaxed_in": "r²SCAN", "starting_structure": "a calculated one, made by putting other elements into a structure from the Materials Project or the Crystallography Open Database and relaxing it with the learned potential PET-OMat"}, "values": {"filled_shells": {"Ba 5p": {"electrons_per_atom": 6.0, "centre_eV": -14.29, "lower_mark_eV": -14.7, "upper_mark_eV": -13.8}, "Pd 4d": {"electrons_per_atom": 9.5, "centre_eV": -3.17, "lower_mark_eV": -4.1, "upper_mark_eV": -2.3}, "Ge 4s": {"electrons_per_atom": 1.6, "centre_eV": -8.64, "lower_mark_eV": -9.1, "upper_mark_eV": -4.7}, "Ge 4p": {"electrons_per_atom": 3.6, "centre_eV": -2.4, "lower_mark_eV": -4.5, "upper_mark_eV": -0.7}}, "states_at_the_fermi_level_per_eV_per_atom": 0.075, "mean_states_per_eV_per_atom_in_ranges_from_the_fermi_level": {"−1.5 to 0 eV": 0.46, "−0.3 to 0 eV": 0.06, "0 to 0.3 eV": 0.58, "0 to 1.5 eV": 0.74}, "shares_at_the_fermi_level_percent": {"Ba 5d": 58, "Ge 4p": 13, "Pd 4d": 12, "Ge 4s": 2, "the rest": 16}, "states_at_the_fermi_level_per_eV_per_atom_of_its_element": {"Ba 5d": 0.11, "Pd 4d": 0.022, "Ge 4s": 0.007, "Ge 4p": 0.048}}, "ground_state": {"method": "r²SCAN", "program": "our DFT code", "energy_above_hull_meV_per_atom": 19, "magnetic_order": "none"}, "notes_on_the_results": {"notes": ["Within 1.5 eV of the Fermi level the density of states, per eV and atom and averaged over about 0.1 eV, is highest (1.00) at +0.80 eV. Within 1.5 eV of the Fermi level it is lowest (0.045) at −0.10 eV.", "The remaining notes are on the crystal's structure and ground state.", "The ground state's bands, in r²SCAN, touch or overlap only slightly, and that functional can close a real gap."]}, "run_times": {"this_property": ["Our DFT code, r²SCAN single point with density of states, 2 runs (10 atoms, 7×7×7 k-mesh, 13×13×13 k-mesh for the density of states): 82 to 93 s each on 16 vCPUs (AMD EPYC).", "Of these, the runs added for the analysis of the shells (methods run: r²SCAN) used 25 vCPU-minutes.", "Of these, the runs added for the analysis of the Fermi level (methods run: r²SCAN) used 22 vCPU-minutes.", "A calculation may also rest on runs that weren't added for it."]}}